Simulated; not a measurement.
{"formula": "MgAg2Cd", "space_group": "Fm-3m", "property": "phonon-limited electrical resistivity", "method": {"name": "Harmonic phonons and their coupling to the electrons by linear response in r²SCAN, without spin–orbit coupling, and then the Boltzmann equation, whose result our own script scales to the converged plasma energy", "program": "dft", "known_error": "In our tests it gave 0.35 to 1.6 times the measured resistivities of 37 compounds, and typically 0.85 times."}, "notes": ["The mesh of phonons stands for a supercell 12 Å wide. The electrons' smearing of 0.4 eV, with which the phonons were calculated, can hide a weak charge-density wave. For the sums over the Fermi surface, the phonons and their coupling were interpolated onto a much denser mesh.", "The wire is a square one along an edge of the cubic cell, whose walls scatter every electron diffusely. Wires in other directions may differ: in our two tests on cubic metals, they gave up to 7% more in NiAl, and about twice as much in ReO₃.", "In our tests on 20 superconductors, λ in r²SCAN was typically 1.5 times the value inferred from experiment."], "caution": "Some of these results are doubtful; see the notes after them.", "values": {"resistivity_300K_microohm_cm": 4.5, "resistivity_rise_300K_percent_per_K": 0.35, "resistivity_77K_microohm_cm": 0.94, "resistivity_of_8nm_wire_along_best_of_three_axes_300K_microohm_cm": 15, "current_weighted_mean_free_path_300K_nm": 22, "drude_lifetime_300K_fs": 14, "electronic_thermal_conductivity_by_wiedemann_franz_300K_W_per_m_K": 160, "plasma_energy_eV": 8.7, "root_mean_square_fermi_speed_1e6_m_per_s": 1.44, "states_of_both_spins_at_fermi_level_per_eV_per_atom": 0.26, "electron_phonon_coupling_lambda": 0.29, "transport_electron_phonon_coupling": 0.3, "phonon_energy_below_which_half_of_the_transport_coupling_lies_meV": 8.3, "phonon_energy_below_which_half_of_the_resistivity_at_77K_lies_meV": 7.2}, "structure": {"cell": {"a": 6.64}, "sites": [["Mg", "4a", 0, 0, 0], ["Ag", "8c", 0.25, 0.25, 0.25], ["Cd", "4b", 0.5, 0.5, 0.5]], "relaxed_in": "r²SCAN", "starting_structure": "a measured one from the Crystallography Open Database"}, "ground_state": {"method": "r²SCAN", "program": "dft", "energy_above_hull_meV_per_atom": 0, "magnetic_order": "none"}, "notes_on_the_results": {"notes": ["In μΩ cm, the resistivity is 1207 times the transport coupling, λ_tr, over the square of the plasma energy in eV, times 0.98 for how fully 300 K excites the phonons, and times 0.98 for the rest: the current favours the states that scatter least, and the bands change within kT of the Fermi level. The rise with temperature and the value at 77 K are by Ziman's formula, which at 77 K lay 10 to 80% above the full Boltzmann equation in our tests.", "The mean free path isn't scaled to the converged plasma energy, and its convergence with the mesh for the Fermi surface wasn't checked. With an eighth of the points on the mesh for the Fermi surface, the resistivity comes out within 1%, and the wire's differs by 1%. The full mesh's density of states is within 3% of the converged one. The phonons' own mesh wasn't refined. At q = (0.5, 0.5, 0.5) in the reciprocal axes of the cell that is given, where a distortion would double the primitive cell, the phonons are merely interpolated, so an instability there could be missed.", "The remaining notes are on the crystal's structure and ground state.", "Learned potentials relaxed some other structures of this formula and put them higher, and DFT didn't calculate them, so one may still be lower."]}, "run_times": {"this_property": ["r²SCAN single point (4 atoms, 5×5×5 k-mesh): 6 s on 4 vCPUs (Intel Xeon).", "r²SCAN relaxation, 2 runs (4 atoms): 8 s (8×8×8 k-mesh, 3 steps) and 13 s (14×14×14 k-mesh, 2 steps) on 4 vCPUs (Intel Xeon).", "r²SCAN DFPT electron–phonon coupling with its ground state, Boltzmann resistivity and Eliashberg equations (4 atoms, 432 k-points, 16-point q-mesh, 16,000-point fine k- and q-mesh): 20 min on 16 vCPUs (Intel Xeon).", "Together these used 5.4 vCPU-hours."]}}